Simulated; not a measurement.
{"formula": "Ti5Co", "space_group": "Cmcm", "property": "optical response and colour of a metal", "method": {"name": "r²SCAN", "program": "dft", "known_error": "In our tests on 21 metals, its reflectance near 633 nm missed the measured one by 4 percentage points in the median, but by 19 to 28 in copper, TiN and AuAl₂, and in an earlier test by 38 in VN."}, "notes": ["The spectrum is that of independent particles, without local fields or spin–orbit coupling. The free electrons' damping isn't calculated, but taken as 0.1 eV. The transitions between bands are smeared by 0.1 eV, and their lifetimes, which would smooth peaks and dips, are left out.", "A reflectance is a flat surface's at normal incidence, and the colour is that of its mirror reflection in daylight. They and ε are means over polarisations. The film is free-standing and has that mean ε, and the sunlight is AM1.5G. The sphere is far smaller than the wavelength, and a value for a range is a mean over photon energy. The dip is the lowest clear local minimum from 390 to 750 nm, and its place is only rough.", "The lowest plasmon is taken as the first energy at which ε₁ rises through zero with an ε₂ under 2, or under 5 if that zero is sharp. The strongest peak of energy loss can lie far higher. Over 8 eV ε₁ often grazes zero, so the plasmon can be many eV wide, and another zero could have counted. Its energy hasn't been tested against measurement.", "The remaining notes are on the crystal's structure and ground state.", "r²SCAN puts the magnetic metals Cr, Fe and Co too low in energy beside many of their compounds, so one that has been made can seem unstable, most of all where that element is among its competing phases."], "values": {"unscreened_plasma_energy_of_free_electrons_eV": 2.56, "least_unscreened_plasma_energy_over_polarisations_eV": 2.24, "polarisation_of_plasmon_and_onset": "along b", "lowest_plasmon_eV": 16.8, "interband_onset_eV": null, "reflectance_percent": {"450 nm": 55, "550 nm": 53, "633 nm": 58, "650 nm": 59}, "permittivity_at_633_nm": {"ε1": -1.7, "ε2": 25}, "dip_in_reflectance": {"wavelength_nm": 550, "reflectance_percent": 53}, "interband_ε2": {"0.5 eV": 95, "0.75 eV": 62, "1 eV": 40, "1.25 eV": 36, "1.5 eV": 31, "2 eV": 24, "3 eV": 20, "5 eV": 7.3}, "plasmonic_quality_−ε1/ε2_at_633_nm": 0.07, "colour_CIELAB": {"L*": 79, "a*": 2, "b*": 0, "C*": 2}, "sunlight_absorbed_by_an_opaque_piece_percent": 40, "daylight_through_a_10_nm_film_percent": 20, "width_of_hyperbolic_range_eV": 0.0, "absorption_of_a_small_sphere_in_water_um2_per_um3": {"400 to 700 nm": 12, "700 to 1350 nm": 4.3}, "mean_interband_ε2_from_800_to_2500_nm": 49}, "structure": {"cell": {"a": 5.442, "b": 8.091, "c": 8.665}, "sites": [["Ti", "4a", 0, 0, 0], ["Ti", "8f", 0, 0.3434, 0.0617], ["Ti", "8g", 0.2374, 0.611, 0.25], ["Co", "4c", 0, 0.8582, 0.25]], "relaxed_in": "r²SCAN", "starting_structure": "a calculated one from the Open Quantum Materials Database"}, "ground_state": {"method": "r²SCAN", "program": "dft", "energy_above_hull_meV_per_atom": 93, "magnetic_order": "none"}, "notes_on_the_results": {"notes": ["The free electrons' plasma energy is 2.56 eV (2.2 along a, 2.9 along b and 2.5 along c). The plasmon is given for light polarised along b, where the crystal conducts best. That polarisation's ε₁ first rises through zero at 0.43 eV, but with an ε₂ of 121 that is too damped to count as a plasmon. The lowest zero that is sharp, or has little loss, is the plasmon at 16.80 eV.", "For light polarised along b, the ε₂ of the transitions between bands is already over 1 at 0.3 eV, the lowest energy that is looked at, so no onset is given. A clear window, in which it stays under 1 just above the plasmon, is looked for only where the plasmon lies under 5 eV.", "At 633 nm, depending on the polarisation, it reflects 58% along a, 62% along b and 54% along c, a contrast of 8 points.", "The absorption of a small sphere of it in water has no strong, clear peak between 0.5 and 5 eV, but rises to 62 μm² per μm³ by 5 eV. The sphere's plasmon needs ε₁ near −3.5 and a small ε₂.", "From 1.34 eV to 1.90 eV, ε₁ is negative for one polarisation and positive for another, and that is the widest of several such stretches. But to count as hyperbolic it has to be larger in size than ε₂ in both, and no such range is 0.05 eV wide. Within that stretch it comes nearest at 1.71 eV, where ε is −0.86 + 30i along a, 3.6 + 33i along b and −2.7 + 25i along c."]}, "run_times": {"this_property": ["r²SCAN single point with independent-particle optics (12 atoms, 405 k-points, 196 bands, k·p interpolation between the k-points): 3.4 min on 4 vCPUs (AMD EPYC)."]}}